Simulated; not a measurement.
{"step": "CHC(O)CC(C)O* → CC(O)CC(C)O* + H*", "face": "Mo(321)", "about": "Part of a network of reactions for the thermal atomic layer deposition of Mo on itself. The slab was cut from the crystal at rev-vdW-DF2's lattice (a = 3.149 Å), and is 8.2 Å thick, with its lowest 45% of atoms held. It has narrow (110) terraces, between close-packed steps. In rev-vdW-DF2's tests of this slab with Cl, CO and an adatom, a finer k-mesh than the energies' moved an energy of adsorption by up to 0.02 eV (0.9%), a wider cell (where the site was the same) by 0.010 eV (0.5%), and more held layers by 0.007 eV (0.4%), where the percentages are of those energies' mean size.", "method": "Plane-wave PAW DFT in our DFT code. rev-vdW-DF2 made the structures and vibrations, from starts that learned potentials proposed, and r²SCAN+rVV10, optB88-vdW and RPBE are single points on those structures. optB88-vdW is close kin to rev-vdW-DF2, so their agreement shows little, and RPBE has no dispersion, so it binds large fragments too weakly. A star marks what is adsorbed. Each fragment is alone in its cell on a clean face, where a film that grows is crowded and rough. Energies are electronic, with no zero-point energy unless they say so. The slab is Mo66, with its lowest 30 atoms held, in a cell of 1.11 nm² by 22.5 Å, with a dipole correction. Its k-mesh is 2×2 shifted for structures and 3×3 for energies, which are extrapolated from a Gaussian smearing of 0.2 eV. Each energy had a search for lower electronic states. rev-vdW-DF2's also tested for a magnet, and the other methods have spin only where it found one. Wavenumbers are with the slab held still, so by the reduced mass the stretch of a bond to one of its atoms is too low, by up to about half where that atom is much the lighter. Reactants and products are each at their lowest found, and apart, from runs that aren't among those timed here. Atoms count as bonded within 1.22 times the sum of their covalent radii plus 0.1 Å, and hollows of different stacking aren't told apart.", "search": "The learned potential PET-MAD began 18 scans and 40 guesses with the bonds half made, and refined the lowest, which it also tried at 24 other places. Another learned potential climbed from 32 copies of the lowest tops. DFT tried 1 of the lowest paths, and a lower one may exist. Moves between sites and conformers are taken to be faster than the step. One calculator jumped between all these structures, which is the likely cause of any warning on its trajectory's energy.", "known_errors": ["Against 15 barriers of small molecules on Ru, Rh, Ir and NiAl, derived from measurements (three are those of functionals that match molecular beams, one of them RPBE), the mean absolute error was 0.41 eV (46% of the mean size) in rev-vdW-DF2, 0.50 (55%) in r²SCAN+rVV10, 0.35 (39%) in optB88-vdW and 0.16 (18%) in RPBE. On average rev-vdW-DF2 put the 7 from the gas 0.56 eV (77%) too low, the 5 splittings on the surface 0.29 eV (31%) too low and the 3 recombinations 0.28 eV (22%) too high. In rev-vdW-DF2, 29 differences between them of over 0.2 eV (0.87 on average) were 58% off, and 86% had the right sign. So rev-vdW-DF2 missed our pass mark (0.2 eV and 25%, with differences under 50% off and 85% right in sign). RPBE met it. Trends between faces are barely tested. No measured case had a halogen, a precursor or a large ligand, or was on Mo or a silicide.", "A random 162 steps were searched again on PET-MAD alone, about three times as hard and from another seed. In rev-vdW-DF2 its top was over 0.1 eV lower (about 14% of a typical barrier) in 24, and that much higher in 11. Only 10 of the lower ones were converged saddles that lead to the products, and those were at most 0.5 eV lower.", "As a test of the program alone, VASP made r²SCAN+rVV10 single points on the same structures for 1099 steps of smaller fragments without spin. Its barriers differed from our DFT code's by a mean 0.004 eV (0.6% of their mean size), and by at most 0.03."], "outcome": "The top is a saddle that was converged on DFT's forces, with a negative curvature along its mode. DFT relaxations from its two sides gave the structures before and after it. Those could stop at 0.05 eV/Å, so either may be a shelf and no true minimum.", "top_above_the_reactants_eV": {"rev-vdW-DF2": 0.91, "r²SCAN+rVV10": 0.92, "optB88-vdW": 1.01, "RPBE": 0.98, "range": "0.10 eV, 10% of their mean size (0.10 eV without RPBE)"}, "reaction_energy_eV": {"rev-vdW-DF2": 0.08, "r²SCAN+rVV10": 0.01, "optB88-vdW": 0.08, "RPBE": 0.03, "range": "0.07 eV, of values near zero (0.07 eV without RPBE)", "signs": "too near zero to tell"}, "rates": {"about": "By transition-state theory, at kT/h over the highest in free energy of the top and the two sides, with no tunnelling, diffusion or count of equivalent paths. Where two fragments meet, a constant is per site, and is to be multiplied by both coverages. The adsorbate's atoms vibrate harmonically on a rigid slab, with imaginary modes and those under 50 cm⁻¹ raised to that, which understates the entropy of what is loosely bound.", "°C": [200, 300, 400], "forward": {"rev-vdW-DF2_zero_point_change_to_the_top_eV": -0.18, "rev-vdW-DF2_prefactor_over_the_top_at_300_°C_per_s": "1.0e+13", "log10_rate_constant_per_s": {"rev-vdW-DF2": [5.1, 6.5, 7.5], "r²SCAN+rVV10": [5.0, 6.4, 7.5], "optB88-vdW": [4.1, 5.7, 6.8], "RPBE": [4.4, 6.0, 7.1], "range": [1.0, 0.8, 0.7], "range_without_RPBE": [1.0, 0.8, 0.7]}}, "backward": {"rev-vdW-DF2_zero_point_change_to_the_top_eV": -0.07, "rev-vdW-DF2_prefactor_over_the_top_at_300_°C_per_s": "5.4e+12", "log10_rate_constant_per_s": {"rev-vdW-DF2": [4.5, 6.0, 7.0], "r²SCAN+rVV10": [3.7, 5.3, 6.5], "optB88-vdW": [3.5, 5.1, 6.3], "RPBE": [3.4, 5.1, 6.2], "range": [1.1, 0.9, 0.8], "range_without_RPBE": [1.0, 0.9, 0.7]}}}, "in_rev-vdW-DF2": {"apart": {"CHC(O)CC(C)O*": "C to 4 Mo; C to 3 Mo; O to 2 Mo (×2); C to 2 Mo (×3)", "CC(O)CC(C)O*": "C to 3 Mo (×2); C to 2 Mo (×2); O to 2 Mo (×2); C to 4 Mo", "H*": "H to 2 Mo"}, "along_the_path": {"before": {"eV_against_the_top_on_the_structures_mesh": -0.91, "parting_C6–H7_Å": 1.11, "bonded": "C to 4 Mo; C to 3 Mo; O to 2 Mo (×2); C to 2 Mo (×2); C to 1 Mo"}, "top": {"eV_against_the_top_on_the_structures_mesh": 0.0, "parting_C6–H7_Å": 1.64, "bonded": "C to 4 Mo; C to 3 Mo (×2); O to 2 Mo (×2); C to 2 Mo (×2); H to 2 Mo"}, "after": {"eV_against_the_top_on_the_structures_mesh": -0.67, "parting_C6–H7_Å": 2.9, "bonded": "C to 4 Mo; C to 3 Mo (×2); O to 2 Mo (×2); C to 2 Mo (×2); H to 3 Mo"}}, "at_the_top": {"bonds_to_the_slab_Å": {"C1–Mo(s)": [2.1, 2.19, 2.2, 2.39], "C2–Mo(s)": [2.33, 2.57, 2.6], "O3–Mo(s)": [2.12, 2.15], "C4–Mo(s)": [2.17, 2.41], "C5–Mo(s)": [2.39, 2.66], "C6–Mo(s)": [2.04, 2.19, 2.52], "H7–Mo(s)": [1.99, 2.12], "O8–Mo(s)": [2.13, 2.17]}, "own_bonds_Å": {"C1–C2": 1.45, "C2–O3": 1.4, "C2–C4": 1.46, "C4–C5": 1.49, "C5–C6": 1.44, "C5–O8": 1.39}, "bader_charge_e": -3.55, "bader_charges_e": {"C1": -0.87, "C2": 0.34, "O3": -1.04, "C4": -0.41, "C5": 0.4, "C6": -0.68, "H7": -0.22, "O8": -1.07}, "work_function_eV": {"clean": 4.45, "with_it": 4.76}, "d_band_centre_of_the_bonded_atoms_when_clean_eV": -0.2, "largest_move_of_a_slab_atom_Å": 0.22, "wavenumbers_cm-1": "1068i 201 287 325 332 365 379 403 405 432 452 490 552 586 641 747 815 864 878 1033 1100 1123 1198 1215", "structure_Å": "C1 0.00 0.00 0.17; C2 -1.18 0.49 0.86; O3 -1.95 -0.50 1.49; C4 -1.66 1.83 0.59; C5 -3.06 2.27 0.84; C6 -3.48 3.54 0.32; H7 -5.11 3.59 0.56; O8 -3.95 1.40 1.46; Mo(s) -1.33 0.61 -1.46; Mo(s) 0.67 -1.33 -1.44; Mo(s) 1.56 1.13 -0.67; Mo(s) -1.31 -1.99 0.07; Mo(s) -3.53 -0.24 0.10; Mo(s) -0.41 3.11 -0.65; Mo(s) -3.32 2.39 -1.53; Mo(s) -5.27 4.30 -1.29; Mo(s) -2.39 4.95 -0.68; Mo(s) -5.56 1.57 0.07"}}, "run_times": ["a search for a fragment's poses with the learned potential PET-MAD (74 atoms): 610 s on 16 vCPUs (AMD EPYC).", "a search for a step's saddles with the learned potential PET-MAD (74 atoms): 401 s on 16 vCPUs (Intel Xeon).", "rev-vdW-DF2 search for a saddle and its ends in our DFT code, with the learned potential PET-MAD choosing the steps (74 atoms): 1,343 s on 16 vCPUs (Intel Xeon).", "rev-vdW-DF2 relaxation of a slab in our DFT code (66 atoms): 29 s on 16 vCPUs (AMD EPYC).", "rev-vdW-DF2 single point on a slab in our DFT code, with a search for lower electronic states, 3 runs (66 to 74 atoms): 15 to 719 s each on 16 vCPUs (AMD EPYC, Intel Xeon).", "r²SCAN+rVV10 single point on a slab in our DFT code, with a search for lower electronic states, 2 runs (66 to 74 atoms): 109 to 137 s each on 16 vCPUs (AMD EPYC).", "optB88-vdW single point on a slab in our DFT code, with a search for lower electronic states, 2 runs (66 to 74 atoms): 31 to 79 s each on 16 vCPUs (AMD EPYC).", "RPBE single point on a slab in our DFT code, with a search for lower electronic states, 2 runs (66 to 74 atoms): 29 to 58 s each on 16 vCPUs (AMD EPYC, Intel Xeon).", "searches for saddles and their ends with a learned potential, and not DFT (74 atoms): 26 s on one shared H100.", "rev-vdW-DF2 force constants of an adsorbate by finite differences in our DFT code, 2 runs (74 atoms): 371 to 870 s each on 16 vCPUs (AMD EPYC)."]}